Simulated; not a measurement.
{"formula": "Ba2RhPd4Sb3", "space_group": "P-4m2", "property": "plasma frequency and Fermi velocity", "method": {"name": "r²SCAN", "program": "The DFT code and BoltzTraP2 26.3.1", "known_error": "In our tests on 28 metals, its plasma frequencies missed the measured ones by 13% in the median and were mostly too high, most of all in the magnets Fe and FeSn, at 1.7 and 2.6 times the measured."}, "notes": ["BoltzTraP2 interpolated the bands from 228 irreducible k-points. The sums over the Fermi surface are at 300 K, without spin–orbit coupling. The plasma frequency is Drude's, unscreened. All electrons are taken to have one mean free path λ, which isn't calculated. Correlations that make electrons heavier are left out.", "These are the figures of the magnetic order that is given, and can change much with that order.", "The remaining notes are on the crystal's structure and ground state.", "The magnetic orders were compared without spin–orbit coupling, which is strong on Rh, and can change which is lowest.", "r²SCAN can give a metal moments that are too large, or that the real one lacks, and can choose the wrong order."], "caution": "The crystal's structure or ground state is in some doubt; see the notes after the results.", "values": {"plasma_frequency_eV": 3.48, "rms_fermi_velocity_1e5_m_per_s": 3.87, "resistivity_times_mean_free_path_1e-16_ohm_m2": 17.4, "lowest_plasma_frequency_eV": 2.35, "highest_plasma_frequency_eV": 3.93, "resistivity_times_mean_free_path_along_best_axis_1e-16_ohm_m2": 14.0, "resistivity_times_mean_free_path_along_worst_axis_1e-16_ohm_m2": 34.5, "spin_polarisation_of_current_percent": 18}, "structure": {"cell": {"a": 4.666, "c": 10.76}, "sites": [["Ba", "2g", 0, 0.5, 0.2443], ["Rh", "1a", 0, 0, 0], ["Pd", "1c", 0.5, 0.5, 0.5], ["Pd", "1d", 0, 0, 0.5], ["Pd", "2g", 0, 0.5, 0.8787], ["Sb", "1b", 0.5, 0.5, 0], ["Sb", "2g", 0, 0.5, 0.6258]], "relaxed_in": "r²SCAN", "starting_structure": "a calculated one from the Alexandria database"}, "ground_state": {"method": "r²SCAN", "program": "dft", "energy_above_hull_meV_per_atom": 119, "magnetic_order": "ferromagnetic", "kind_of_order_is_decided_in_this_method": false}, "notes_on_the_results": {"notes": ["The plasma frequency is 3.93 eV in the ab plane and 2.35 along c, with a root mean square of 3.48.", "The resistivity times λ is 14.0 × 10⁻¹⁶ Ω m² in the ab plane and 34.5 along c, with a harmonic mean of 17.4.", "The mean plasma frequency is 2.68 eV for the majority spin and 2.23 eV for the minority spin, which add in squares. In these sums the two spins have 0.30 and 0.43 states per eV and atom, with root-mean-square velocities of 4.61 and 3.23 × 10⁵ m/s. With one relaxation time, the current's spin polarisation is 18%, in favour of the majority spin.", "The remaining notes are on the crystal's structure and ground state.", "The magnetic order is undecided, since the lowest states are too close to rank with confidence."]}, "run_times": {"this_property": ["r²SCAN single point with band energies, 5 runs (10 atoms, 512 k-points, spin-polarised): from 21 s (bands at 40 k-points) to 91 s (bands at 228 k-points) on 16 vCPUs, summing to 4.8 min.", "BoltzTraP2, band interpolation and Boltzmann transport, 3 runs (10 atoms, 16 bands): from 6 s (40 irreducible k-points) to 7 s (228 irreducible k-points) on 4 vCPUs (Intel Xeon), summing to 19 s.", "Together these used 78 vCPU-minutes."]}}